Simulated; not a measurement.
{"formula": "Sr2CaOsO6", "space_group": "P2_1/c", "property": "magnetic ordering temperature, exchange couplings and magnons", "method": {"name": "r²SCAN fit to collinear orders' energies, with a classical Monte Carlo", "program": "The DFT code and UppASD 6.0.2", "known_error": "On insulators in our tests, it came within a quarter of the measured ordering temperature for 8 of 17, and was mostly too high."}, "notes": ["The couplings are from the energies of collinear orders, with the relaxed crystal held. 17 runs were made, in cells of up to 40 atoms. The k-meshes have 32 to 72 points.", "The magnons are from linear spin-wave theory without anisotropy.", "The Curie–Weiss temperature is much rougher than an ordering temperature, and can have the wrong sign where couplings compete.", "A coupling's neighbours are the number of such pairs that an atom of its first site has, on average.", "With the same couplings, quantum spins S would have mean-field and Curie–Weiss temperatures (S + 1)/S times as large as these classical ones.", "The values leave out spin–orbit coupling.", "The remaining notes are on the crystal's structure and ground state.", "The magnetic orders were compared without spin–orbit coupling, which is strong on Os, and can change which is lowest.", "r²SCAN can choose the wrong magnetic order, or give one to a crystal that really has none."], "caution": "Some of these results are doubtful; see the notes after them.", "structure": {"cell": {"a": 5.759, "b": 5.856, "c": 9.974, "beta": 125.22}, "sites": [["Sr", "4e", 0.2591, 0.0422, 0.7484], ["Ca", "2a", 0, 0, 0], ["Os", "2d", 0.5, 0, 0.5], ["O", "4e", 0.1953, 0.0224, 0.2725], ["O", "4e", 0.2735, 0.6933, 0.0417], ["O", "4e", 0.3586, 0.2353, 0.0439]], "relaxed_in": "r²SCAN", "starting_structure": "a calculated one from the Alexandria database"}, "values": {"neel_temperature_K": 77, "mean_field_temperature_K": 106, "curie_weiss_temperature_K": 62, "model_keeps_the_order": true, "magnon_bandwidth_meV": 49, "fastest_magnon_speed_km_per_s": 10, "slowest_magnon_speed_km_per_s": 4.1, "mean_spins_with_what_they_induce_μB": {"Os": 2.0}, "chief_couplings": [{"pair": "Os–Os", "distance_Å": 5.76, "neighbours": 2, "spins": "opposed", "J_meV": -2.24}, {"pair": "Os–Os", "distance_Å": 5.78, "neighbours": 4, "spins": "parallel", "J_meV": 5.42}, {"pair": "Os–Os", "distance_Å": 5.78, "neighbours": 4, "spins": "opposed", "J_meV": 1.3}, {"pair": "Os–Os", "distance_Å": 8.15, "neighbours": 2, "spins": "opposed", "J_meV": -2.02}, {"pair": "Os–Os", "distance_Å": 8.21, "neighbours": 2, "spins": "opposed", "J_meV": -1.24}]}, "ground_state": {"method": "r²SCAN", "program": "dft", "energy_above_hull_meV_per_atom": 0, "magnetic_order": "antiferromagnetic"}, "notes_on_the_results": {"notes": ["They are fitted to E = −Σ J e·e over pairs of unit vectors, so a positive J favours parallel spins. There are 6 couplings, out to 8.2 Å, which take in those of longer bonds. Of the couplings, 1 is too small to tell from none, and taken as none. The fit has no separate term for one bond within that reach, at 8.21 Å, so its coupling is either missing or taken in by others. The fit misses the energies by 1.4 meV per spin, where those energies span 32 meV per spin. So large a misfit could hide weak couplings that matter, so the results are rough.", "All of one atom's couplings add up to: Os +27.5 meV. In such a sum each counts as positive where it favours this order. In the model, parallel spins lie 5.8 meV per spin above this order, with the structure held.", "In the model this order is stable against every small turn, so no spiral, canting or other order lies lower.", "The remaining notes are on the crystal's structure and ground state.", "Learned potentials relaxed some other structures of this formula and put them higher, and DFT didn't calculate them, so one may still be lower.", "The ground state's band edges weren't searched for again with spin–orbit coupling, so its gap with that may be too wide.", "Without a U, the gap in r²SCAN of a compound with moments on an open d shell can be several times too narrow."]}, "run_times": {"this_property": ["r²SCAN single point, 17 runs (spin-polarised): from 9 s (40 atoms, 36 k-points) to 47 s (40 atoms, 32 k-points) on 16 vCPUs, summing to 6.5 min.", "UppASD, classical Heisenberg Monte Carlo temperature scan with the model's ground state and spin waves (4 spins and 28 couplings per cell, supercells of some thousands of spins): 18 s on 16 vCPUs (AMD EPYC).", "Together these used 1.8 vCPU-hours."]}}